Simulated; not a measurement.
{"formula": "NaScAs2O7", "space_group": "C2", "property": "a calculation that gave no result", "of": {"calculation": "a switching path"}, "method": {"name": "a switching path, for the crystal as relaxed in r²SCAN", "program": "The DFT code for the ground state"}, "notes": ["The remaining notes are on the crystal's structure and ground state.", "The gap in r²SCAN is typically 20 to 30% too narrow, by our tests."], "structure": {"cell": {"a": 6.959, "b": 8.74, "c": 4.828, "beta": 101.97}, "sites": [["Na", "2a", 0, 0, 0], ["Sc", "2a", 0, 0.3851, 0], ["As", "4c", 0.2143, 0.7162, 0.414], ["O", "2b", 0, 0.7925, 0.5], ["O", "4c", 0.123, 0.2051, 0.2807], ["O", "4c", 0.1685, 0.5476, 0.2535], ["O", "4c", 0.2384, 0.3531, 0.8039]], "relaxed_in": "r²SCAN", "starting_structure": "a calculated one from the Materials Project"}, "ground_state": {"method": "r²SCAN", "program": "dft", "energy_above_hull_meV_per_atom": 0, "magnetic_order": "none"}, "notes_on_the_results": {"notes": ["The polarisation would be the change from a reference, a non-polar structure halfway to the reversed crystal, and each one that DFT was given couldn't be relaxed, or changed too far as it relaxed."]}, "run_times": {"this_calculation": ["r²SCAN relaxation, 2 runs (11 atoms, 75 k-points): 11 s (2 steps) and 23 s (11 steps) on 4 vCPUs (AMD EPYC).", "r²SCAN single point (11 atoms, 320 k-points): 15 s on 4 vCPUs (AMD EPYC).", "Together these used 3.3 vCPU-minutes."]}}